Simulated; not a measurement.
{"formula": "VMoGaC", "space_group": "P6_3mc", "property": "Bader charges", "method": {"name": "r²SCAN, with Bader's analysis of the density", "program": "our DFT code", "known_error": "In our tests on over 100 crystals, our DFT code's and VASP's mean charges of an element differed by 0.01 e in the median, and by about 0.3 e at most, in perchlorates, where our DFT code's match a calculation with all the electrons."}, "notes": ["A Bader charge is not an oxidation state: in a salt it's usually smaller, and in an alloy it also counts how the atoms share the space.", "Our own script averages the atoms' charges, and gives any maximum of the density on a bond between two like atoms of a non-metal or metalloid to those atoms.", "Electrons between the atoms, as in an electride, count as an atom's unless the density has a maximum there."], "caution": "The crystal's structure or ground state is in some doubt; see the notes after the results.", "values": {"mean_charges_e": {"V": 1.23, "Mo": 0.83, "Ga": -0.43, "C": -1.62}, "mean_basin_volumes_Å3": {"V": 9.5, "Mo": 13.7, "Ga": 17.0, "C": 9.9}}, "structure": {"cell": {"a": 2.991, "c": 12.904}, "sites": [["V", "2b", "1/3", "2/3", 0], ["Mo", "2b", "1/3", "2/3", 0.3243], ["Ga", "2b", "1/3", "2/3", 0.659], ["C", "2a", 0, 0, 0.4188]], "relaxed_in": "r²SCAN", "starting_structure": "a calculated one from the Open Quantum Materials Database"}, "ground_state": {"method": "r²SCAN", "program": "our DFT code", "energy_above_hull_meV_per_atom": 32, "magnetic_order": "antiferromagnetic"}, "notes_on_the_results": {"notes": ["The remaining notes are on the crystal's structure and ground state.", "DFT often gives a metal weak moments that the real one lacks, so this one's may not be real."]}, "run_times": {"this_property": ["Our DFT code, r²SCAN single point with Bader charges (8 atoms, 1,156 k-points, spin-polarised): 37 s on 16 vCPUs (AMD EPYC)."]}}